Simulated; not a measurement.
{"formula": "BiF5", "space_group": "I4/m", "property": "shifts of the vibrations at Γ with pressure", "method": {"name": "harmonic modes at Γ, from force constants by displacements in r²SCAN+rVV10, in cells with 2% less and more volume, with the shape and atoms relaxed", "program": "The DFT code, with our own scripts for the modes and their slopes", "known_error": "In our tests on 14 insulators without moments, half of 62 measured slopes, all under 10 cm⁻¹ per GPa, were met within 0.4, and nine in ten within 1.1."}, "notes": ["A Grüneisen parameter is −d ln ν/d ln V, and a slope is that times the frequency over the bulk modulus, both at zero pressure and 0 K.", "In our tests, two codes' Grüneisen parameters differed by up to 0.15 for lines above 170 cm⁻¹, and mostly by up to 0.4 for those from 90 to 150, and none under 90 was compared. For a line near 90 cm⁻¹ that pressure softens fast, they were −5.9 and −4.4.", "Polar modes are taken at their transverse frequencies.", "The vibrations are calculated without spin–orbit coupling, which can shift them with such heavy atoms.", "The remaining notes are on the crystal's structure and ground state.", "The gap of a halide in r²SCAN+rVV10 is typically 25 to 35% too narrow, by our tests."], "caution": "The crystal's structure or ground state is in some doubt; see the notes after the results.", "structure": {"cell": {"a": 6.29, "c": 4.26}, "sites": [["Bi", "2a", 0, 0, 0], ["F", "2b", 0, 0, 0.5], ["F", "8h", 0.1019, 0.2955, 0]], "relaxed_in": "r²SCAN+rVV10", "starting_structure": "a measured one from the Crystallography Open Database"}, "values": {"highest_mode_slope_cm-1_per_GPa": 3.1, "highest_mode_gruneisen_parameter": 0.11, "least_gruneisen_parameter_of_modes_from_50_cm-1": -0.5, "modes": [{"frequency_cm-1": 118, "symmetry": "Au", "allowed_in": "infrared", "gruneisen_parameter": -0.5, "slope_cm-1_per_GPa": -2.6, "kinetic_energy_and_motion": "F 72%, Bi 28%"}, {"frequency_cm-1": 123, "symmetry": "Bu", "allowed_in": "neither Raman nor infrared", "gruneisen_parameter": 2.1, "slope_cm-1_per_GPa": 11.5, "kinetic_energy_and_motion": "F 100%"}, {"frequency_cm-1": 126, "symmetry": "Ag", "allowed_in": "Raman", "gruneisen_parameter": 2.6, "slope_cm-1_per_GPa": 14.9, "kinetic_energy_and_motion": "F 100%"}, {"frequency_cm-1": 159, "symmetry": "Eu", "allowed_in": "infrared", "gruneisen_parameter": 0.2, "slope_cm-1_per_GPa": 1.6, "kinetic_energy_and_motion": "F 95%"}, {"frequency_cm-1": 177, "symmetry": "Eg", "allowed_in": "Raman", "gruneisen_parameter": 1.28, "slope_cm-1_per_GPa": 10.2, "kinetic_energy_and_motion": "F 100%"}, {"frequency_cm-1": 191, "symmetry": "Eu", "allowed_in": "infrared", "gruneisen_parameter": 0.69, "slope_cm-1_per_GPa": 6.0, "kinetic_energy_and_motion": "F 88%"}, {"frequency_cm-1": 251, "symmetry": "Bg", "allowed_in": "Raman", "gruneisen_parameter": 0.56, "slope_cm-1_per_GPa": 6.3, "kinetic_energy_and_motion": "F 100%"}, {"frequency_cm-1": 444, "symmetry": "Au", "allowed_in": "infrared", "gruneisen_parameter": 0.53, "slope_cm-1_per_GPa": 10.6, "kinetic_energy_and_motion": "F 97%; stretches Bi–F"}, {"frequency_cm-1": 554, "symmetry": "Bg", "allowed_in": "Raman", "gruneisen_parameter": 0.16, "slope_cm-1_per_GPa": 4.1, "kinetic_energy_and_motion": "F 100%; stretches Bi–F"}, {"frequency_cm-1": 576, "symmetry": "Ag", "allowed_in": "Raman", "gruneisen_parameter": 0.14, "slope_cm-1_per_GPa": 3.7, "kinetic_energy_and_motion": "F 100%; stretches Bi–F"}, {"frequency_cm-1": 598, "symmetry": "Eu", "allowed_in": "infrared", "gruneisen_parameter": 0.11, "slope_cm-1_per_GPa": 3.1, "kinetic_energy_and_motion": "F 86%; stretches Bi–F"}], "bulk_modulus_GPa": 22, "percent_change_of_axes_for_1_percent_of_volume": {"a": 0.46, "c": 0.07}}, "measured": ["The measured highest infrared-active phonon that isn't an LO mode is 618 cm⁻¹, at 293 K, by infrared spectroscopy, on a polycrystalline sample (Wassermann and Kraus, Acta Crystallographica Section E: Crystallographic Communications, 2024).", "A measured frequency includes anharmonicity, which a harmonic one leaves out, and a mode that the measurement doesn't see can lie higher."], "ground_state": {"method": "r²SCAN+rVV10", "program": "dft", "energy_above_hull_meV_per_atom": 0, "magnetic_order": "none"}, "notes_on_the_results": {"notes": ["A separate calculation of its harmonic spectrum, by frozen waves, found no imaginary mode at its own wavevectors.", "The remaining notes are on the crystal's structure and ground state.", "Its volume ends 8% smaller than in the measured structure from which it began. The calculation leaves out thermal and zero-point expansion.", "Learned potentials relaxed some other structures of this formula and put them higher, and DFT didn't calculate them, so one may still be lower."]}, "run_times": {"this_property": ["r²SCAN+rVV10 relaxation in a fixed cell, 5 runs (6 atoms, 500 k-points): from 4 s to 9 s (both of those: 1 step) on 16 vCPUs, summing to 31 s.", "r²SCAN+rVV10 finite-difference Γ-point phonons with their ground state, 3 runs (6 atoms, 108 k-points): 6 to 8 s each on 16 vCPUs (AMD EPYC), summing to 21 s.", "Together these used 14 vCPU-minutes."]}}